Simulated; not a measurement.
{"formula": "La4Cu2N", "space_group": "I4/mmm", "property": "electric field gradients and quadrupole couplings", "method": {"name": "r²SCAN", "program": "dft", "known_error": "In our tests on 74 crystals, 83 quadrupole couplings of various elements lay typically 10% from the measured ones, and within 25% four times in five, though small ones can be far off."}, "notes": ["The gradients are for atoms at rest. Vzz is the tensor's principal value of largest size. A coupling is the size of eQVzz/h, for the isotope's tabulated quadrupole moment Q (Stone, IAEA, INDC(NDS)-0833, 2021). A site's number counts its element's sites in the structure's order."], "caution": "Some of these results are doubtful; see the notes after them.", "values": {"sites": {"La1": {"Vzz_1e21_V_per_m2": -27.4, "asymmetry": 0.16, "isotope": "139La", "quadrupole_coupling_size_MHz": 136, "highest_NQR_line_MHz": 29.2}, "La2": {"Vzz_1e21_V_per_m2": -14.2, "asymmetry": 0.0, "isotope": "139La", "quadrupole_coupling_size_MHz": 70.9, "highest_NQR_line_MHz": 15.2}, "Cu": {"Vzz_1e21_V_per_m2": 5.73, "asymmetry": 0.0, "Vzz_axis": "along c (towards a neighbouring La)", "isotope": "63Cu", "quadrupole_coupling_size_MHz": 30.5, "highest_NQR_line_MHz": 15.3}, "N": {"Vzz_1e21_V_per_m2": 1.72, "asymmetry": 0.0, "isotope": "14N", "quadrupole_coupling_size_MHz": 0.852, "highest_NQR_line_MHz": 0.639}}}, "structure": {"cell": {"a": 5.092, "c": 14.132}, "sites": [["La", "4c", 0, 0.5, 0], ["La", "4e", 0, 0, 0.1836], ["Cu", "4e", 0, 0, 0.3825], ["N", "2a", 0, 0, 0]], "relaxed_in": "r²SCAN", "starting_structure": "a calculated one from the Alexandria database"}, "ground_state": {"method": "r²SCAN", "program": "dft", "energy_above_hull_meV_per_atom": 68, "magnetic_order": "none"}, "notes_on_the_results": {"notes": ["By Löwdin's projections, Cu's d orbitals hold 9.68 electrons, and dxy + dx²−y² − (dxz + dyz)/2 − dz² is +0.01, with z along the axis of Vzz. These counts move charge from anions to cations, so they compare only between sites with like neighbours, and to about 0.03 electron. A positive imbalance makes Vzz more positive, but uneven p orbitals, which aren't counted, often outweigh it.", "At La1, La2 and N, a coarser mesh of k-points may change the gradient by up to a quarter, or by 0.04 × 10²¹ V/m² where it is small.", "The remaining notes are on the crystal's structure and ground state.", "Another structure of this formula, one from Alexandria in space group C2/m, lies 34 meV per atom below the crystal."]}, "run_times": {"this_property": ["r²SCAN single point with electric field gradients (7 atoms, 2,048 k-points): 12 s on 16 vCPUs (Intel Xeon).", "r²SCAN single point with electric field gradients (7 atoms, 972 k-points): 31 s on 4 vCPUs (Intel Xeon).", "r²SCAN single point (7 atoms, 512 k-points): 32 s on 4 vCPUs (Intel Xeon).", "Together these used 7.4 vCPU-minutes."]}}